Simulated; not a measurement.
{"formula": "Cs2AgBiBr6", "space_group": "Fm-3m", "property": "effective masses", "method": {"name": "r²SCAN+rVV10 without spin–orbit coupling or phonons, as the bare bands' conductivity masses, averaged over each edge's carriers at 300 K", "program": "The DFT code and BoltzTraP2 26.3.1", "known_error": "Without spin–orbit coupling, masses in compounds of Tl, Pb, Bi, Po or At can be far off, and in our tests on two lead chalcogenides were about four times the measured ones or more."}, "notes": ["The distance to the next band is the least at one k-point, among the states within 0.1 eV of the edge.", "Spin–orbit coupling on its heavy atoms can change the masses markedly.", "The remaining notes are on the crystal's structure and ground state.", "r²SCAN+rVV10 puts Cu's and Ag's filled d levels too high, so such a compound's gap is typically 1 to 2 eV too narrow, and can close.", "With spin–orbit coupling a gap in r²SCAN+rVV10 is usually too narrow, so it needn't be nearer the real one than the gap without."], "structure": {"cell": {"a": 11.236}, "sites": [["Cs", "8c", 0.25, 0.25, 0.25], ["Ag", "4a", 0, 0, 0], ["Bi", "4b", 0.5, 0.5, 0.5], ["Br", "24e", 0.2472, 0, 0]], "relaxed_in": "r²SCAN+rVV10", "starting_structure": "a calculated one from the Materials Project"}, "values": {"electron_mass_mₑ": 0.3, "electron_density_of_states_mass_mₑ": 0.75, "effective_density_of_conduction_states_at_300_K_per_cm3": 1.6e+19, "conduction_bottom_at": "L", "distance_to_the_next_conduction_band_eV": 2.06, "hole_mass_mₑ": 0.41, "hole_density_of_states_mass_mₑ": 1.1, "effective_density_of_valence_states_at_300_K_per_cm3": 2.8e+19, "valence_top_at": "X", "distance_to_the_next_valence_band_eV": 0.6}, "ground_state": {"method": "r²SCAN+rVV10", "program": "dft", "energy_above_hull_meV_per_atom": 0, "magnetic_order": "none"}, "run_times": {"this_property": ["r²SCAN+rVV10 single point with band energies (10 atoms, 3×3×3 k-mesh, bands at 16 k-points): 10 s on 4 vCPUs (AMD EPYC).", "r²SCAN+rVV10 single point with band energies, 5 runs (10 atoms, 3×3×3 k-mesh): from 6 s (bands at 85 k-points) to 16 s (bands at 320 k-points) on 16 vCPUs (AMD EPYC), summing to 54 s.", "BoltzTraP2, band interpolation and Boltzmann transport (10 atoms, 2 bands, 386 irreducible k-points): 8 s on 4 vCPUs (Intel Xeon).", "Together these used 16 vCPU-minutes."]}}